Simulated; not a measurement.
{"formula": "Hf3CBi2", "space_group": "Immm", "property": "Bader charges", "method": {"name": "r²SCAN+rVV10, with Bader's analysis of the density", "program": "our DFT code", "known_error": "In our tests on over 100 crystals, our DFT code's and VASP's mean charges of an element differed by 0.01 e in the median, and by about 0.3 e at most, in perchlorates, where our DFT code's match a calculation with all the electrons."}, "notes": ["Sites are numbered by element in the order of the structure's list, and are given only where an element's atoms differ by 0.05 e or more.", "A Bader charge is not an oxidation state: in a salt it's usually smaller, and in an alloy it also counts how the atoms share the space.", "Our own script averages the atoms' charges, and gives any maximum of the density on a bond between two like atoms of a non-metal or metalloid to those atoms.", "Electrons between the atoms, as in an electride, count as an atom's unless the density has a maximum there.", "The values leave out spin–orbit coupling."], "values": {"mean_charges_e": {"Hf": 1.3, "C": -2.28, "Bi": -0.81}, "charges_of_unlike_sites_e": {"Hf1": 1.01, "Hf2": 1.44}, "mean_basin_volumes_Å3": {"Hf": 16.3, "C": 13.4, "Bi": 36.2}}, "structure": {"cell": {"a": 3.311, "b": 4.377, "c": 18.594}, "sites": [["Hf", "2a", 0, 0, 0], ["Hf", "4i", 0, 0, 0.4155], ["C", "2d", 0.5, 0, 0.5], ["Bi", "4i", 0, 0, 0.1706]], "relaxed_in": "r²SCAN+rVV10", "starting_structure": "a calculated one from the Alexandria database"}, "ground_state": {"method": "r²SCAN+rVV10", "program": "our DFT code", "energy_above_hull_meV_per_atom": 67, "magnetic_order": "none"}, "run_times": {"this_property": ["Our DFT code, r²SCAN+rVV10 single point with Bader charges (6 atoms, 640 k-points): 38 s on 4 vCPUs (AMD EPYC)."]}}